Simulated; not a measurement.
{"property": "how strain changes a hop's barrier", "host": "hcp Ru", "formula": "Ru", "defect": "an interstitial B", "symbol": "B_i", "method": "Plane-wave PAW DFT, in a supercell of 96 sites with 4×4×4 k-points, Methfessel–Paxton smearing of 0.2 eV and the defect's own symmetry, at 0 K and without vibrations, dispersion or spin–orbit coupling. The starts are the lowest form and the highest saddle of the lowest path for long-range travel that a search with elastic bands had found in r²SCAN, without strain and with an older build. PBEsol relaxed the atoms to 0.005 eV/Å without strain, and to 0.01 at each strain of the series. The saddle, to twice those forces, came from a minimum-mode search on 2×2×2 k-points that tested its curvature and order once but not its ends, and was mostly followed by relaxations across that mode and our own Newton steps along it. r²SCAN and RPBE each moved the atoms again, without strain. Each method has its own lattice and elastic constants, and its cutoff's middle is 390 eV in PBEsol, 450 eV in r²SCAN and 390 eV in RPBE. Each relaxed cell was searched for lower electronic states of that symmetry. A strained one starts from the unstrained structure and magnetic order, so another form may come lower under strain. Dipoles come from the stress less the perfect supercell's, averaged over the defect's own symmetry.", "known_error": "This kind missed its check against measurements. The main methods missed five measured migration volumes, all small and four of them in metals, by 93% of their mean size on average, and one in its sign. PBEsol came within 15% on average of ten activation volumes of diffusion in Cu, Ag, Au and Al, but those are mostly the vacancy's formation. Five interstitials' anisotropies at rest in bcc metals came within 4% on average, though four were measured only as one range. No compound or saddle's anisotropy was checked. The k-mesh suits the barrier and the migration volume, in which its error mostly cancels, but is coarse for each state's own relaxation volume and dipole. ", "definitions": "Strain and stress are positive in tension. The conventional cell's a lies along x and its b in the plane of x and y, and tensors are listed as xx, yy, zz, yz, xz and xy. The elastic dipole is minus the formation energy's slope in the strain, with the atoms' chemical potentials fixed. The relaxation volume is that energy's slope in the pressure, where 1 Å³ is 6.24 meV/GPa. It's the crystal's change of volume at a fixed number of sites. An atom's listed neighbours are only its nearest, and may leave out bonds that are over about a tenth longer. The barrier is the saddle's energy over the lowest form's, which needn't lie beside it, and leaves out the defect's formation. The migration dipole is the saddle's less the mean over the lowest form's orientations, and a positive migration volume means that pressure raises the barrier. Under biaxial strain the crystal is a film on the named plane with a free face, and under uniaxial stress a bar along the named direction with free sides, both by linear elasticity.", "notes": ["In this host the slopes under biaxial strain or uniaxial stress may depend on the k-mesh. In three of eight repeats on a finer k-mesh in non-cubic metals, a single defect's slope under biaxial strain or uniaxial stress moved by 12 to 17%, while its volume held.", "The series changes the barrier by more than the margin at which the search met another path's top. No such rival was strained, so at the larger strains this needn't be the barrier to travel.", "Without strain, one such path runs only along one line, or any equivalent one, and the search found none as low that spreads further."], "host_crystal": {"space_group": "P6_3/mmc", "a_b_c_Å": {"PBEsol": [2.691, 2.691, 4.247], "r²SCAN": [2.704, 2.704, 4.262], "RPBE": [2.734, 2.734, 4.312]}, "volume_per_atom_Å3": {"PBEsol": 13.32, "r²SCAN": 13.49, "RPBE": 13.96}, "bulk_modulus_GPa": {"PBEsol": 347, "r²SCAN": 338, "RPBE": 296}, "elastic_constants_in_PBEsol_GPa": {"C11": 630, "C12": 203, "C13": 189, "C33": 711, "C44": 209, "C66": 214}}, "lowest_form": {"structure_in_PBEsol": {"point_group_within_0.04_Å": "-3m", "in_words": "One B lies between the sites, with 6 Ru at 2.01 Å.", "nearest_atoms_Å": ["B 0.00 0.00 0.00", "Ru -1.44 0.83 1.13", "Ru 1.44 -0.83 -1.13", "Ru -1.44 -0.83 -1.13", "Ru 0.00 -1.66 1.13", "Ru 0.00 1.66 -1.13", "Ru 1.44 0.83 1.13"]}, "Bader_charges_and_volumes_in_PBEsol": "B -0.06 e and 5.4 Å³", "elastic_dipole_eV": {"PBEsol": [18.0, 18.0, 19.9, 0.0, 0.0, 0.0], "r²SCAN": [17.8, 17.8, 19.8, 0.0, 0.0, 0.0], "RPBE": [15.9, 15.9, 18.1, 0.0, 0.0, 0.0]}, "relaxation_volume_Å3": {"PBEsol": 8.6, "r²SCAN": 8.7, "RPBE": 9.0}}, "saddle": {"structure_in_PBEsol": {"point_group_within_0.04_Å": "-6m2", "in_words": "One B lies between the sites, with 3 Ru at 1.87 Å and 6 Ru at 2.61 Å. The host's other largest moves are Ru by 0.31 Å, Ru by 0.31 Å and Ru by 0.31 Å.", "nearest_atoms_Å": ["B 0.00 0.00 0.00", "Ru -1.62 0.93 0.00", "Ru 0.00 -1.87 0.00", "Ru 1.62 0.93 0.00", "Ru 1.35 -0.78 -2.10", "Ru 1.35 -0.78 2.10", "Ru -1.35 -0.78 -2.10", "Ru -1.35 -0.78 2.10", "Ru 0.00 1.55 -2.10", "Ru 0.00 1.55 2.10"]}, "Bader_charges_and_volumes_in_PBEsol": "B +0.57 e and 5.0 Å³", "elastic_dipole_eV": {"PBEsol": [29.8, 29.8, 6.5, 0.0, 0.0, 0.0], "r²SCAN": [29.3, 29.3, 6.9, 0.0, 0.0, 0.0], "RPBE": [26.9, 26.9, 6.0, 0.0, 0.0, 0.0]}, "relaxation_volume_Å3": {"PBEsol": 10.5, "r²SCAN": 10.7, "RPBE": 11.1}}, "hop": {"largest_moves_between_its_ends": "B by (0.0, 0.0, 2.1) Å", "barrier_eV": {"PBEsol": 1.84, "r²SCAN": 1.76, "RPBE": 1.68}, "migration_dipole_eV": {"PBEsol": [11.8, 11.8, -13.4, 0.0, 0.0, 0.0], "r²SCAN": [11.5, 11.5, -12.8, 0.0, 0.0, 0.0], "RPBE": [11.0, 11.0, -12.2, 0.0, 0.0, 0.0]}, "migration_volume_Å3": {"PBEsol": 1.9, "r²SCAN": 2.0, "RPBE": 2.2}, "slopes_of_the_barrier": {"meV_per_%_of_biaxial_strain": {"(0 0 1)": {"PBEsol": -308, "r²SCAN": -299, "RPBE": -283}}, "meV_per_%_of_strain_under_uniaxial_stress": {"[1 0 0]": {"PBEsol": -113, "r²SCAN": -110, "RPBE": -105}}}, "classical_rates_with_an_assumed_prefactor_of_1e13_per_s": {"at_400_°C": {"log10_of_hops_per_s": {"PBEsol": -0.8, "r²SCAN": -0.2, "RPBE": 0.4}, "factor_at_1_GPa_of_pressure": {"PBEsol": 0.81, "r²SCAN": 0.81, "RPBE": 0.79}, "range_of_the_methods_in_decades": 1.2}}}, "agreement_of_the_methods": "Each of the defect's volumes and slopes has 3 methods. Of the 5 that aren't close to zero, they agree on every sign, and their range is a median 7% of the largest size.", "series_in_PBEsol": {"hydrostatic_pressure": {"volume_change_%": [-1.5, 0.0, 1.5], "pressure_GPa": [5.41, 0.0, -5.01], "lowest_form": {"mean_distance_from_B_to_its_6_nearest_Ru_Å": [1.998, 2.008, 2.018]}, "saddle": {"mean_distance_from_B_to_its_3_nearest_Ru_Å": [1.856, 1.866, 1.876]}, "barrier_eV": [1.903, 1.839, 1.776]}, "biaxial_strain_on_(0 0 1)": {"strain_%": [-2.0, -1.0, 0.0, 1.0, 2.0], "stress_GPa": [-16.55, -7.79, 0.0, 6.87, 12.88], "volume_change_per_unit_strain": 1.47, "lowest_form": {"mean_distance_from_B_to_its_6_nearest_Ru_Å": [1.991, 1.999, 2.008, 2.018, 2.029]}, "saddle": {"mean_distance_from_B_to_its_3_nearest_Ru_Å": [1.83, 1.848, 1.866, 1.884, 1.903]}, "barrier_eV": [2.517, 2.161, 1.839, 1.543, 1.269]}, "uniaxial_stress_along_[1 0 0]": {"strain_%": [-1.0, 0.0, 1.0], "stress_GPa": [-5.65, 0.0, 5.15], "volume_change_per_unit_strain": 0.54, "lowest_form": {"mean_distance_from_B_to_its_6_nearest_Ru_Å": [2.005, 2.008, 2.012]}, "saddle": {"mean_distance_from_B_to_its_3_nearest_Ru_Å": [1.86, 1.866, 1.873]}, "barrier_eV": [1.939, 1.839, 1.714]}}, "run_times": ["PBEsol relaxation and search for lower states of the perfect supercell, in the DFT code (96 atoms): 56 s on 32 vCPUs (AMD EPYC).", "PBEsol relaxation and search for lower states, in the DFT code (97 atoms): 150 s on 32 vCPUs (AMD EPYC).", "PBEsol relaxations and searches for lower states under strain of the perfect supercell, in the DFT code, 3 runs (96 atoms): 111 to 215 s each on 32 vCPUs (AMD EPYC).", "PBEsol relaxations and searches for lower states under strain, in the DFT code, 3 runs (97 atoms): 246 to 551 s each on 32 vCPUs (AMD EPYC).", "PBEsol saddle search, in the DFT code (97 atoms): 186 s on 32 vCPUs (AMD EPYC).", "PBEsol saddle search and search for lower states, in the DFT code (97 atoms): 163 s on 32 vCPUs (AMD EPYC).", "PBEsol saddle searches and searches for lower states under strain, in the DFT code, 3 runs (97 atoms): 341 to 557 s each on 32 vCPUs (AMD EPYC).", "r²SCAN relaxation and search for lower states of the perfect supercell, in the DFT code (96 atoms): 87 s on 32 vCPUs (AMD EPYC).", "r²SCAN relaxation and search for lower states, in the DFT code (97 atoms): 369 s on 32 vCPUs (Intel Xeon).", "r²SCAN saddle search and search for lower states, in the DFT code (97 atoms): 274 s on 32 vCPUs (AMD EPYC).", "RPBE relaxation and search for lower states of the perfect supercell, in the DFT code (96 atoms): 60 s on 32 vCPUs (AMD EPYC).", "RPBE relaxation and search for lower states, in the DFT code (97 atoms): 150 s on 32 vCPUs (AMD EPYC).", "RPBE saddle search and search for lower states, in the DFT code (97 atoms): 172 s on 32 vCPUs (AMD EPYC)."]}